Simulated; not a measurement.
{"formula": "SnGe3Te4", "space_group": "R3m", "property": "spin–orbit splittings at the band edges", "method": {"name": "r²SCAN with spin–orbit coupling", "program": "dft", "known_error": "In our tests on 11 semiconductors with no atom heavier than tellurium, r²SCAN's split-off energies were typically 5% under the measured ones (in Carrier and Wei, arXiv:cond-mat/0403409), while its gaps are usually too narrow, and its spin splittings have had only one test against measurement (Sakano et al., arXiv:1205.3005)."}, "notes": ["The bands, and so the gap, were made self-consistent with spin–orbit coupling, with no atom moved.", "Coordinates of k are in the reciprocal axes of the conventional cell.", "The remaining notes are on the crystal's structure and ground state.", "The ground state's two gaps alone don't show whether spin–orbit coupling has inverted the bands."], "caution": "Some of these results are doubtful; see the notes after them.", "structure": {"cell": {"a": 8.494, "c": 11.069}, "sites": [["Sn", "3a", 0, 0, 0], ["Ge", "9b", 0.1666, 0.8334, 0.315], ["Te", "3a", 0, 0, 0.5189], ["Te", "9b", 0.1694, 0.8306, 0.8517]], "relaxed_in": "r²SCAN+rVV10", "starting_structure": "an ordered model of a disordered alloy, made by putting other elements into a structure from the Materials Project or the Crystallography Open Database and relaxing it with the learned potential PET-OMat"}, "values": {"r²SCAN_gap_without_the_coupling_eV": 0.11, "r²SCAN_gap_with_the_coupling_eV": 0.1, "valence_top_at": "near k = (0, 0.01, 1.5)", "conduction_bottom_at": "near k = (0.02, 0.01, 1.5)", "valence_spin_splitting_meV": 4, "valence_spin_splitting_coefficient_α_eV_Å": 0.42, "conduction_spin_splitting_meV": 21}, "ground_state": {"method": "r²SCAN+rVV10", "program": "dft", "energy_above_hull_meV_per_atom": 38, "magnetic_order": "none"}, "notes_on_the_results": {"notes": ["r²SCAN's gap with the coupling, 0.10 eV, is well under HSE06's with spin–orbit coupling, 0.18, which can make the spin splittings many times too large.", "Without the coupling, neither edge is a threefold level that lies clear of the other bands, so no split-off energy is given.", "Spins at the valence edge: the band's two branches lie 3.8 meV apart. The edge lies 0.004 Å⁻¹ from the zone-boundary point k = (0, 0, 1.5), where time reversal makes them meet, and under 1 meV higher than the band there. Near that point they part by 2αk, with a linear coefficient α of 0.42 eV Å across [0 0 1] and next to nothing along it. The spins circle round the point at right angles to k, in Rashba's pattern. Their component along any one axis makes up at most 50% of their squared length, with each direction of k weighted by its splitting squared. By the same measure, Rashba's pattern makes up 100%.", "Spins at the conduction edge: the next level's spin isn't opposed to the edge's. The edge and the nearest level with an opposed spin lie 21 meV apart. The edge lies 0.024 Å⁻¹ from the zone-boundary point k = (0, 0, 1.5), where time reversal makes them meet, and 12 meV lower than the band there. At that point the level is fourfold, or nearly, so no one linear coefficient describes it. In the directions that were tried, a step of 0.004 Å⁻¹ parts the two levels nearest the gap as an α of up to 0.48 eV Å would, which doesn't count.", "The remaining notes are on the crystal's structure and ground state.", "In r²SCAN+rVV10, a gap as narrow as this crystal's is often half the real one, or less."]}, "run_times": {"this_property": ["r²SCAN single point, 2 runs (8 atoms): 8 s (196 k-points) and 11 s (50 k-points) on 4 vCPUs.", "r²SCAN single point with band energies, 2 runs (8 atoms, 108 k-points): 21 s (bands at 28 k-points) and 23 s (bands at 69 k-points) on 4 vCPUs (Intel Xeon).", "r²SCAN+SOC single point with band energies (8 atoms, 80 k-points, with a search for the band edges over many further k-points): 44 s on 16 vCPUs (AMD EPYC).", "Together these used 16 vCPU-minutes."]}}